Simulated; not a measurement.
{"formula": "Cs2Sn(NH2)6", "space_group": "P-3", "property": "lattice thermal conductivity", "of": {"temperature_K": 600}, "method": {"name": "the phonons' Boltzmann equation with three-phonon, four-phonon and isotope scattering, and wave-like tunnelling between branches, on forces from r²SCAN+rVV10", "program": "The DFT code, phono3py 4.13 and FourPhonon 1.3, with our own scripts for the force constants", "known_error": "In our tests near 300 K, some in PBEsol, crystals that were too anharmonic for this method or had imaginary modes came out at 0.3 to 4 times the measured value."}, "notes": ["The crystal is taken as perfectly ordered, and any mixing of its elements on one kind of site, as in a solid solution, would usually lower the conductivity, and greatly if their masses differ widely.", "Wavevectors q are in the reciprocal axes of the conventional cell.", "The values leave out spin–orbit coupling.", "The remaining notes are on the crystal's structure and ground state.", "The gap in r²SCAN+rVV10 is typically 20 to 30% too narrow, by our tests."], "caution": "Some of these results are doubtful; see the notes after them.", "values": {"conductivity_W_per_m_K": null}, "structure": {"cell": {"a": 6.869, "c": 5.554}, "sites": [["Cs", "2d", "1/3", "2/3", 0.2402], ["Sn", "1a", 0, 0, 0], ["N", "6g", 0.1071, 0.3028, 0.7824], ["H", "6g", 0.0682, 0.2584, 0.6064], ["H", "6g", 0.1269, 0.7226, 0.7853]], "relaxed_in": "r²SCAN+rVV10", "starting_structure": "a calculated one from the Materials Project"}, "ground_state": {"method": "r²SCAN+rVV10", "program": "dft", "energy_above_hull_meV_per_atom": 0, "magnetic_order": "none"}, "notes_on_the_results": {"notes": ["The conductivity isn't settled, since at 600 K the calculated widths of its phonons are on average 66.8% of their frequencies, counting none as over 100%, and we trust this perturbation theory only up to 8%. Without four-phonon scattering, whose calculated rates are unsure once they are so high, the mean width would be 8.8%. The fitted force constants give no imaginary phonon.", "Much of the heat would pass by tunnelling between modes, which this method overestimates in a crystal of weakly bound layers, chains or molecules. The solution itself came to 3.33 W/(m K), as a mean over directions. That and the figures below may be far off, and count as no values. In our tests, crystals that were too anharmonic mostly came out at 0.4 to 0.9 times their measured conductivities, but CuI at 4 times. The force constants were fitted to the forces in 68 randomly displaced supercells, with Born charges found by perturbation theory with r²SCAN.", "By direction, the solution came to 2.78 W/(m K) in the plane of a and b, and 4.43 along c. The lowest isn't settled, since much of it is tunnelling between modes, which this method overestimates across weakly bound layers or chains.", "The heat capacity is 2.65 MJ/(m³ K). In displacements as large as classical thermal motion's, the cubic forces are 30% of the harmonic ones. The strongest bonds set that figure, which says little of a loosely held atom. Over all the modes, most of which carry little heat, the phonons' widths are on average 66.8% of their frequencies, and would be 8.8% without four-phonon scattering. Four-phonon collisions make 72% of the scattering of those that carry the heat.", "Half of the heat is carried by phonons below 29 cm⁻¹, and nine tenths below 87, in a spectrum that reaches 3510 and whose widest gap runs from 1571 to 3415. Half is carried by free paths of over 2.1 nm, in modes that hold 0.46% of the heat capacity. Half is carried by phonons that are faster than 1.7 km/s, and half by those that live longer than 1.2 ps. These medians follow whichever modes still carry the heat, so more scattering can raise them.", "By frequency, in steps of 25 cm⁻¹ from zero, the shares of the heat are 37, 38, 12, 3, 0, 0, 0, 2, 2 and 2%, with 3% above 250. By branch, counted from the lowest at each wavevector, the first 6 carry 18, 31, 26, 7, 1 and 3%, and the other 57 together 14%.", "These are the 8 modes with the largest shares of the heat on this mesh of 343 wavevectors, each with its number of equivalent wavevectors, its frequency, speed and lifetime, and their joint share: branch 2 at q = (1/7, 0, 0), ×6, 15 cm⁻¹, 1.8 km/s, 7.8 ps, 11.8%; branch 3 at q = (1/7, 0, 0), ×6, 23 cm⁻¹, 2.7 km/s, 2.6 ps, 8.2%; branch 3 at q = (0, 0, 1/7), ×2, 25 cm⁻¹, 2.7 km/s, 3.9 ps, 5.2%; branch 3 at q = (1/7, 0, 1/7), ×6, 35 cm⁻¹, 2.5 km/s, 1.2 ps, 3.2%; branch 2 at q = (1/7, 1/7, 0), ×6, 26 cm⁻¹, 1.8 km/s, 2.8 ps, 3.1%; branch 1 at q = (1/7, 0, 0), ×6, 14 cm⁻¹, 1.8 km/s, 2.0 ps, 2.9%; branch 3 at q = (0, 1/7, 1/7), ×6, 34 cm⁻¹, 2.5 km/s, 1.0 ps, 2.7%; branch 2 at q = (1/7, 0, 1/7), ×6, 20 cm⁻¹, 1.7 km/s, 2.2 ps, 2.7%. The modes nearest Γ also stand for the longer waves that the mesh misses, so their shares, and those of the lowest frequencies, depend on the mesh. The four-phonon rates are sampled at random, so the lifetime and share of a mode that is scattered mostly that way can be far off.", "It would be 13% higher without four-phonon scattering, the same with one isotope of each element, and the same by relaxation times. Tunnelling between modes gives 96% of it, or 3.2 W/(m K), which is left out of the shares of the heat above. In grains of 100 nm, whose walls scatter every phonon, it is 3.33 W/(m K), or 100% as much. That includes 3.2 W/(m K) of tunnelling, which was calculated again with the walls' scattering added to the modes' widths. Of the heat in those grains, tunnelling aside, half is carried below 30 cm⁻¹ and nine tenths below 95, and the lowest three branches carry 74%. Tunnelling isn't calculated again for the mean values without four-phonon scattering and with one isotope of each element, but is held at 3.2 W/(m K).", "By the fitted force constants, the lowest optical mode at Γ is 41 cm⁻¹, moving the atoms mostly along c, with 99% of its kinetic energy on Cs; and the lowest mode of the waves that double the cell, at L, is 35 cm⁻¹, moving the atoms mostly along c, with 87% of its kinetic energy on Cs. Under 40 cm⁻¹ the fit can be off by tens of cm⁻¹, and can hide a weak instability. A mode can be low because its atoms are heavy, so these shares needn't show which atom is held most loosely.", "At 600 K its phonons are strongly damped. Heat then also shifts their frequencies, which is left out, and can change the value by a third or more. The widths and the four-phonon share may be too high, and the conductivity too low, since the crystal has stiff bonds, with phonons up to 3510 cm⁻¹, and where such bonds swing, as in a molecular ion, this method can overstate four-phonon scattering. Hydrogen's zero-point motion is large, and its effect on the force constants is left out. In our test, r²SCAN gave LiH 1.5 times its measured conductivity, and NaH 3 times a pressed pellet's.", "A separate calculation of its harmonic spectrum, by frozen waves, found no imaginary mode at its own wavevectors."]}, "run_times": {"this_property": ["Drawing of randomly displaced supercells: 2 s on 4 vCPUs (AMD EPYC).", "r²SCAN+rVV10 single point, 70 runs: from 4 s (63 atoms, 6 k-points) to 12 s (105 atoms, 6 k-points) on 16 vCPUs, summing to 8.6 min.", "r²SCAN+rVV10 single point, 2 runs (84 atoms, 2 k-points): 11 to 12 s each on 4 vCPUs (AMD EPYC).", "r²SCAN DFPT permittivity and Born charges with their ground state (21 atoms, 4×4×4 k-mesh, further k-points of its own for the field's response): 15 s on 16 vCPUs (AMD EPYC).", "phono3py and FourPhonon, phonon Boltzmann transport with three-phonon scattering and randomly sampled four-phonon processes, after a fit of force constants to given forces (21 atoms, 343 three-phonon q-points): 3.6 min on 16 vCPUs (AMD EPYC).", "Together these used 3.3 vCPU-hours."]}}